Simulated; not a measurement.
{"formula": "Tm3Ni6Al2", "space_group": "Im-3m", "property": "plasma frequency and Fermi velocity", "method": {"name": "r²SCAN", "program": "Our DFT code and BoltzTraP2 26.3.1", "known_error": "In our tests on 28 metals, its plasma frequencies missed the measured ones by 13% in the median and were mostly too high, most of all in the magnets Fe and FeSn, at 1.7 and 2.6 times the measured."}, "notes": ["BoltzTraP2 interpolated the bands from 165 irreducible k-points. The sums over the Fermi surface are at 300 K, without spin–orbit coupling. The plasma frequency is Drude's, unscreened. All electrons are taken to have one mean free path λ, which isn't calculated. Correlations that make electrons heavier are left out.", "The remaining notes are on the crystal's structure and ground state.", "Tm is calculated as trivalent, with its 4f electrons held in the core, so their moment and levels are left out. Its PAW file is pslibrary's, regenerated with an added f projector that was set by agreement with VASP."], "values": {"plasma_frequency_eV": 2.32, "rms_fermi_velocity_1e5_m_per_s": 2.58, "resistivity_times_mean_free_path_1e-16_ohm_m2": 27.1}, "structure": {"cell": {"a": 8.774}, "sites": [["Tm", "12e", 0.2943, 0, 0], ["Ni", "24h", 0, 0.3347, 0.3347], ["Al", "8c", 0.25, 0.25, 0.25]], "relaxed_in": "r²SCAN", "starting_structure": "a calculated one from the Materials Project"}, "ground_state": {"method": "r²SCAN", "program": "our DFT code", "energy_above_hull_meV_per_atom": 0, "magnetic_order_without_4f_moments": "none"}, "notes_on_the_results": {"notes": ["On their own k-mesh, these sums have 0.47 states per eV and atom at the Fermi level."]}, "run_times": {"this_property": ["Our DFT code, r²SCAN single point with band energies, 7 runs (22 atoms, 6×6×6 k-mesh): from 12 s (bands at 16 k-points) to 69 s (bands at 320 k-points) on 16 vCPUs (AMD EPYC), summing to 4.3 min.", "BoltzTraP2, band interpolation and Boltzmann transport, 4 runs (22 atoms): from 3 s (10 bands, 16 irreducible k-points) to 5 s (11 bands, 165 irreducible k-points) on 4 vCPUs (AMD EPYC), summing to 16 s.", "Together these used 71 vCPU-minutes."]}}